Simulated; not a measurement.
{"formula": "Cu5Au2Zn4", "space_group": "C2/m", "property": "plasma frequency and Fermi velocity", "method": {"name": "r²SCAN", "program": "The DFT code and BoltzTraP2 26.3.1", "known_error": "In our tests on 28 metals, its plasma frequencies missed the measured ones by 13% in the median and were mostly too high, most of all in the magnets Fe and FeSn, at 1.7 and 2.6 times the measured."}, "notes": ["BoltzTraP2 interpolated the bands from 9158 irreducible k-points. The sums over the Fermi surface are at 300 K, without spin–orbit coupling. The plasma frequency is Drude's, unscreened. All electrons are taken to have one mean free path λ, which isn't calculated. Correlations that make electrons heavier are left out."], "values": {"plasma_frequency_eV": 7.65, "rms_fermi_velocity_1e5_m_per_s": 10.5, "resistivity_times_mean_free_path_1e-16_ohm_m2": 9.21, "lowest_plasma_frequency_eV": 7.19, "highest_plasma_frequency_eV": 7.96, "resistivity_times_mean_free_path_along_best_axis_1e-16_ohm_m2": 8.67, "resistivity_times_mean_free_path_along_worst_axis_1e-16_ohm_m2": 10.1}, "structure": {"cell": {"a": 13.775, "b": 3.729, "c": 5.916, "beta": 104.32}, "sites": [["Cu", "2a", 0, 0, 0], ["Cu", "4i", 0.2702, 0, 0.3523], ["Cu", "4i", 0.3594, 0, 0.8292], ["Au", "4i", 0.0971, 0, 0.4539], ["Zn", "4i", 0.1819, 0, 0.9152], ["Zn", "4i", 0.4571, 0, 0.2584]], "relaxed_in": "r²SCAN", "starting_structure": "a calculated one from the Alexandria database"}, "ground_state": {"method": "r²SCAN", "program": "dft", "energy_above_hull_meV_per_atom": 27, "magnetic_order": "none"}, "notes_on_the_results": {"notes": ["The plasma frequency is 7.96 eV along b, 7.78 at 4° from c and 7.19 at 4° from the normal to the bc plane, with a root mean square of 7.65. On their own k-mesh, these sums have 0.27 states per eV and atom at the Fermi level.", "The resistivity times λ is 8.67 × 10⁻¹⁶ Ω m² along b, 8.97 at 2° from c and 10.1 at 2° from the normal to the bc plane, with a harmonic mean of 9.21."]}, "run_times": {"this_property": ["r²SCAN single point with band energies, 21 runs (11 atoms, 336 k-points): from 15 s (bands at 153 k-points) to 39 s (bands at 915 k-points) on 16 vCPUs (AMD EPYC), summing to 8.9 min.", "BoltzTraP2, band interpolation and Boltzmann transport, 4 runs (11 atoms): from 10 s (7 bands, 384 irreducible k-points) to 46 s (7 bands, 2,974 irreducible k-points) on 4 vCPUs (Intel Xeon), summing to 83 s.", "BoltzTraP2, band interpolation and Boltzmann transport (11 atoms, 7 bands, 9,158 irreducible k-points): 3.5 min on 32 vCPUs (AMD EPYC).", "Together these used 4.3 vCPU-hours."]}}